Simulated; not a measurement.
{"film": "amorphous In–Ga oxide (In:Ga = 1:1)", "defect": "an oxygen vacancy", "series": "Oxygen vacancies in amorphous In–Ga oxide (In:Ga = 1:1), from site to site", "method": "Plane-wave PAW DFT in our DFT code, at the one k-point (¼, ¼, ¼) and at the film's own fixed lattice. r²SCAN found the structures, with the middle of a smooth cutoff at 330 eV in the searches and then at 540 eV. HSE06, DD-PBE0 and HISS are single points at those structures, at 510 eV. DD-PBE0 has 1/ε∞ = 0.275 of exact exchange, by the film's calculated ε∞, and HISS is a double range-separated hybrid. An even number of electrons was relaxed without spin, and then tested for a lower magnetic state in r²SCAN, but in the hybrids only at saddles with a narrow gap. \"HSE06, relaxed\" is no single point, but has each structure converged again in HSE06. At each charge DFT relaxed starting structures about the site, and for a full shell that stayed there a learned potential proposed more. The lowest form at the site was taken, which needn't be the lowest in the cell. Where hops were searched, it then settled, step by step, into any lower minimum that it reaches with its electrons kept, either over less than 0.2 eV or, if that minimum is no hop away, by a way no higher than its lowest hop. Values are for the settled form unless they say otherwise. A vacancy lies at that O site of the perfect film which is left over when all O are matched to those by the least movement, so it can move while trapped electrons stay on some of the same metals. An ionised one often settles at another site, and its main level then includes that move. Annealing, which wasn't done, would let an ionised one find lower sites and the glass close up further about it, and so raise its levels. A formation energy has the Fermi level at the conduction edge, counts O from ½O₂ and H from ½H₂ at rest, and has Kumagai and Oba's correction for a charge's images. A level (q/q′) is the Fermi level at which those charges tie. Levels are counted from the same method's conduction edge in the perfect cell, with its atoms at rest, so a negative one is in the gap and a positive one in the band. That edge is at Γ, from a 2×2×2 mesh. Electrons that spread over more than a quarter of the atoms are the band's, and give no value. Atoms' shares and charges, lengths and harmonic wavenumbers are r²SCAN's. A free energy adds the ideal gas and three modes for each atom that comes or goes, and no other change in the film's vibrations or edges. To see whether the glass itself had relaxed, each full shell's form was undone, with any missing O put back in the best of up to 25 holes. A form one hop away wasn't, and may include such a gain. It's the end of one of the lowest few hops, and others may end lower. In, Ga and Zn count as bonded to O within 2.65, 2.35 and 2.5 Å, and to H within 2.45, 2.2 and 2.25. A bond to O is broken or made if it passes that by 0.15 Å on both sides. Coordinates are in Å from the O, the vacant site, the H or the middle of two H.", "film's_making": "The film is modelled by 8 cubic, periodic and stoichiometric cells of 180 atoms, with no surface and no hydrogen of their own. A learned potential cooled each from a melt, at 10 K/ps from 1,900 to 700 K, at no pressure. r²SCAN relaxed the cells to zero pressure, though a cube keeps a shear stress of about 1 GPa, and aged them: it put a vacancy (neutral, and +2) or a proton at each O, or a hydride beside each metal atom, relaxed, undid that and relaxed again, and kept any form that was over 0.04 eV lower with no O–O or metal–metal bond. A wider search can still find lower ones. A sputtered or ALD film isn't made so, and its structure may differ.", "known_errors": "At 34 sites r²SCAN's search was repeated with twice the effort and another seed. Of their 60 forms, 49 kept their energy within 0.05 eV. Seven came out lower, by up to 0.4 eV (about 30% of r²SCAN's gap), and four higher, by up to 0.75. Forms in five compositions were relaxed again in cells eight times as large, in r²SCAN at the lower cutoff and with no new search. Some bare vacancies then gave their electrons to the band, and fell by 0.4 to 1.5 eV (30% of r²SCAN's gap or more), so the small cell can hold forms that a film wouldn't. They were all three neutral ones whose filled level lay within 0.3 eV of the conduction edge, three of 13 from there to 0.7, and seven of nine at +1 within 0.6, but none of 13 deeper forms. With electrons kept at the defect, 39 levels moved by 0.05 eV (root mean square; 4% of that gap), and 81 formation energies by 0.06, but 20 others, in which more than five atoms move over 0.5 Å, by 0.18 (15%). At the same structures, 16 r²SCAN levels differed in VASP by 0.04 eV, and 40 formation energies by 0.07 (root mean squares; 3 and 5% of the gap). From each method's conduction edge, 29 levels lay on average 0.57 eV higher in r²SCAN than in the RPA with G₀W₀'s edge, and 0.40 higher in HSE06 (19 and 14% of G₀W₀'s gap). DD-PBE0's and HISS's differed from the RPA's by 2 and 5% of it (root mean squares), though their gaps are 17% wider. Where the ionised vacancy barely stays at its site, how far it settles depends on the search. ", "lab_check": "We found no measured thermodynamic level or formation energy of this defect in an amorphous film, so those and their trends with composition are unchecked. In crystalline ZnO, each method makes the vacancy deep, with no stable +1 charge, as is observed. Its filled level's depth there was 32% (1.0 eV) less than its absorption peak's energy in HSE06, which misses our bar of 0.8 eV, and 9 to 11% less in DD-PBE0 and HISS. With no bar set, 53 neutral vacancies' filled levels in amorphous InGaZnO₄ were compared with the mean optical depths of states in two sorts of transistor, which were put down to vacancies only by comparison with DFT. On average HSE06's were 17 and 31% too shallow, DD-PBE0's 36 and 13% too deep, and HISS's within 15%. HSE06's gap of amorphous InGaZnO₄ is 21% under measured ones, and DD-PBE0's and HISS's are 8 to 9% over.", "cell": {"atoms": "In36 Ga36 O108", "side_Å": 13.26, "film's_density_g/cm³": 6.02}, "site": "cell 7, site 87 (InGa2), an O that was chosen at random, apart from its cell's others", "that_O_in_the_perfect_film": {"its_metals_(and_how_many_O_each_has)": "Ga at 1.82 Å (4 O), In at 2.03 Å (5 O), Ga at 2.11 Å (5 O)", "Bader_charge_e": -1.31, "electron's_potential_energy_over_the_mean_at_O_eV": 0.22, "atoms_within_3.5_Å_xyz": "O 0.00 0.00 0.00; Ga 1.59 -0.15 0.88; In -0.59 -1.26 -1.48; Ga -0.07 2.05 0.48; O 1.64 1.67 1.22; O -1.42 2.19 -0.80; O -1.06 1.61 2.14; O 1.29 -1.02 2.47; O 1.37 2.24 -1.43; O 3.11 -0.35 -0.21; Ga -2.03 0.01 2.41; O -1.36 -1.73 2.28; O -2.51 -0.65 -2.03; O 1.15 -2.10 -2.31; O -0.18 0.08 -3.33; O 1.18 -3.08 0.66; In -0.31 2.16 -2.68; O -3.31 0.07 1.09"}, "cell's_gap_eV": {"r²SCAN": 1.74, "HSE06": 2.77, "DD-PBE0": 3.71, "HISS": 3.72, "HSE06, relaxed": 2.83}, "calculated_static_permittivity_in_the_correction": 12.9, "charges": [{"charge": "+2", "starting_structures": "31, of which 4 went to another place or bonding", "has_settled_at_another_O_site": {"its_metals_(and_how_many_O_each_has)": "Ga at 1.91 Å (4 O), Ga at 1.97 Å (5 O), In at 2.11 Å (5 O)", "Bader_charge_e": -1.29, "electron's_potential_energy_over_the_mean_at_O_eV": 0.37}, "from_the_chosen_site_Å": 7.95, "film's_change": {"furthest_move": "O by 3.45 Å", "move_over_0.5_Å": "7 O, 4 Ga and 1 In", "bonds_broken": "6 In–O and 4 Ga–O", "bonds_made": "5 In–O and 7 Ga–O"}, "atoms_within_3.5_Å_xyz": "O 1.08 1.11 0.58; Ga 0.78 -0.54 1.59; O -0.08 -2.07 0.79; Ga 1.94 1.08 -1.07; O -0.92 -0.14 2.62; O 1.81 -0.53 -2.06; In -0.60 -2.42 -1.29; O 2.56 -1.01 1.00; O -0.69 -0.96 -2.77; O -2.98 0.10 0.57; Ga -2.17 1.06 1.90; O -1.31 2.61 1.47; In 0.85 3.01 1.52", "formation_energy_eV": {"r²SCAN": 1.88, "HSE06": 2.1, "DD-PBE0": 2.91, "HISS": 3.03, "HSE06, relaxed": 2.15}, "of_which_the_images'_correction_in_r²SCAN_eV": 0.38, "formation_energy_at_the_chosen_site,_before_it_settles_eV": {"r²SCAN": 4.18, "HSE06": 4.47, "DD-PBE0": 5.33, "HISS": 5.63}}, {"charge": "+1", "starting_structures": "4, of which 1 gave electrons to the conduction band", "trapped_electrons": {"of_the_highest_filled_level": "In with 4 O has 22% (and gains 0.36 e), Ga with 3 O has 21% (and gains 0.35 e)", "closest_of_those_metals": "In–Ga at 3.15 Å, against 3.40 in the perfect film"}, "film's_change": {"furthest_move": "O by 0.72 Å", "move_over_0.5_Å": "1 O", "bonds_broken": "1 In–O", "bonds_made": "1 Ga–O"}, "trapped_electrons'_Kohn–Sham_level_eV": {"r²SCAN": -1.58, "HSE06": -2.25, "DD-PBE0": -3.13, "HISS": -2.97, "HSE06, relaxed": -2.16}, "formation_energy_eV": {"r²SCAN": 4.06, "HSE06": 4.2, "DD-PBE0": 4.67, "HISS": 5.06, "HSE06, relaxed": 4.22}, "of_which_the_images'_correction_in_r²SCAN_eV": 0.11}, {"charge": "0", "starting_structures": "30", "trapped_electrons": {"of_the_highest_filled_level": "In with 4 O has 21% (and gains 0.60 e), Ga with 3 O has 20% (and gains 0.57 e)", "closest_of_those_metals": "In–Ga at 2.67 Å, against 3.40 in the perfect film"}, "film's_change": {"furthest_move": "Ga by 0.46 Å"}, "atoms_within_3.5_Å_xyz": "Ga 1.35 -0.16 0.65; In -0.39 -1.12 -1.14; O 1.48 1.63 1.17; Ga -0.13 2.43 0.77; O -1.32 2.16 -0.63; O 1.22 -0.97 2.34; O -1.13 1.67 2.24; O -2.33 -0.62 -1.87; O 3.07 -0.29 -0.24; O -1.39 -1.68 2.23; O 1.46 2.33 -1.49; Ga -2.10 0.04 2.49; O -0.15 0.16 -3.29; O 1.15 -2.09 -2.33; O 1.19 -3.13 0.68; In -0.27 2.20 -2.62; O -1.14 -3.17 -0.88", "trapped_electrons'_Kohn–Sham_level_eV": {"r²SCAN": -1.43, "HSE06": -2.11, "DD-PBE0": -2.97, "HISS": -2.75, "HSE06, relaxed": -2.17}, "formation_energy_eV": {"r²SCAN": 2.97, "HSE06": 2.78, "DD-PBE0": 2.83, "HISS": 3.15, "HSE06, relaxed": 2.78}}], "level_(+2/0)_from_the_conduction_edge_eV": {"r²SCAN": 0.54, "HSE06": 0.34, "DD-PBE0": -0.04, "HISS": 0.06, "HSE06, relaxed": 0.32}, "stable_charge_at_the_conduction_edge,_before_any_hop": {"r²SCAN": "+2", "HSE06": "+2", "DD-PBE0": "0", "HISS": "+2", "HSE06, relaxed": "+2"}, "those_methods_agree_on_it": false, "levels_with_every_charge_at_the_chosen_site_eV": {"(+2/0)": {"r²SCAN": -0.61, "HSE06": -0.84, "DD-PBE0": -1.25, "HISS": -1.24}, "(+2/+1)": {"r²SCAN": -0.12, "HSE06": -0.27, "DD-PBE0": -0.66, "HISS": -0.57}, "(+1/0)": {"r²SCAN": -1.09, "HSE06": -1.42, "DD-PBE0": -1.84, "HISS": -1.9, "HSE06, relaxed": -1.44}}, "correlation_energy_U_there,_the_second_electron's_level_less_the_first's_eV": {"r²SCAN": -0.97, "HSE06": -1.15, "DD-PBE0": -1.19, "HISS": -1.34}, "notes": ["At charge +2, it settled further once its search was pooled with another in this cell.", "At charge +2, the film doesn't go back once the defect is undone, but in r²SCAN stays 0.19 eV over where it began."], "note_on_the_runs": "A run of rough relaxations has up to four, with the time of all and the steps of the longest.", "run_times": ["rough r²SCAN relaxations of a search, in our DFT code, 29 runs (179 to 180 atoms): 55 to 1,055 s each on 8 vCPUs (AMD EPYC, Intel Xeon).", "relaxations with a learned potential, and not DFT, 2 runs (179 atoms): 8 s each on one shared H100.", "rough r²SCAN relaxations of a search, in our DFT code, 9 runs (179 to 180 atoms): 173 to 1,449 s each on 4 vCPUs (AMD EPYC, AMD EPYC 9755, Intel Xeon).", "r²SCAN relaxation and single point, in our DFT code, 5 runs (179 to 180 atoms): 168 to 1,377 s each on 8 vCPUs (AMD EPYC, AMD EPYC 9755, Intel Xeon).", "single points in HSE06, DD-PBE0, HISS, with the search for lower states, in our DFT code, 2 runs (179 atoms): 39 to 134 s each on one H100.", "HSE06 relaxation and single point, in our DFT code, 2 runs (179 atoms): 22 to 59 s each on one H100.", "single points in HSE06, DD-PBE0, HISS, with the search for lower states, in our DFT code, 3 runs (179 to 180 atoms): 37 to 53 s each on one H200.", "HSE06 relaxation and single point, in our DFT code, 3 runs (179 to 180 atoms): 20 to 28 s each on one H200.", "the molecule O₂ in each method, in our DFT code (2 atoms): 256 s on 8 vCPUs (AMD EPYC).", "r²SCAN force constants by finite differences, in our DFT code (180 atoms): 307 s on 8 vCPUs (AMD EPYC).", "r²SCAN relaxation and single point, in our DFT code (180 atoms): 15 s on one H200.", "single points in r²SCAN, HSE06, DD-PBE0, HISS, with the search for lower states, in our DFT code (180 atoms): 165 s on one H100.", "single points in HSE06, with the search for lower states, in our DFT code (180 atoms): 39 s on one H200."]}